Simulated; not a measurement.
{"formula": "Zr3Sn2S8", "space_group": "C2/m", "property": "band gap", "method": {"name": "HSE06, without phonons or spin–orbit coupling, but for the values that name the coupling", "program": "dft", "known_error": "In our tests on 150 semiconductors to which it gave 1 to 4 eV, HSE06 missed the measured gap by 0.3 eV on average, and was up to about 1 eV too narrow in ionic ones."}, "notes": ["HSE06's band edges were sought on its k-mesh, at points where the ground state's bands lie at or near their edges, and where its own levels pointed to a narrower gap. So a place that symmetry doesn't fix is usually taken from those bands, and is only rough.", "The change that spin–orbit coupling makes to the gap is from HSE06 made self-consistent with it.", "Coordinates of k are in the reciprocal axes of the conventional cell."], "values": {"band_gap_eV": 1.03, "gap_type": "indirect", "valence_top_at": "near k = (1, 0.25, 0)", "conduction_bottom_at": "Γ", "least_direct_gap_eV": 1.39, "least_direct_gap_at": "near k = (0.17, 0.04, 0.2)", "band_gap_with_spin_orbit_eV": 1.02, "least_direct_gap_with_spin_orbit_eV": 1.38}, "structure": {"cell": {"a": 13.908, "b": 7.414, "c": 6.462, "beta": 107.97}, "sites": [["Zr", "2a", 0, 0, 0], ["Zr", "4h", 0, 0.2597, 0.5], ["Sn", "4i", 0.272, 0, 0.8459], ["S", "4i", 0.1067, 0, 0.4004], ["S", "4i", 0.3849, 0, 0.5569], ["S", "8j", 0.1118, 0.2363, 0.8998]], "relaxed_in": "r²SCAN+rVV10", "starting_structure": "a calculated one from the Alexandria database"}, "ground_state": {"method": "r²SCAN+rVV10", "program": "dft", "energy_above_hull_meV_per_atom": 64, "band_gap_eV": 0.65, "band_gap_with_spin_orbit_eV": 0.64, "magnetic_order": "none"}, "run_times": {"this_property": ["HSE06 single point with band energies, 2 runs (13 atoms): 21 s (16 k-points, bands at 2 k-points) and 32 s (48 k-points, bands at 5 k-points) on 16 vCPUs (AMD EPYC).", "HSE06+SOC single point with band energies (13 atoms, 16 k-points, bands at 2 k-points): 1.7 min on 16 vCPUs (AMD EPYC).", "Together these used 41 vCPU-minutes."]}}